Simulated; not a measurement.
{"formula": "C12H36Cl2P4W", "space_group": "I-42m", "property": "orbital make-up of the electronic states", "method": {"name": "r²SCAN+rVV10, with Löwdin's projections of the states", "program": "our DFT code", "known_error": "In our tests on 61 crystals, our DFT code and VASP agreed within 0.05 eV on a centre and 1 point on a share nine times in ten, but another choice of orbitals often changes a share by 10 to 60% of itself, and typically moves a centre by 0.1 eV, or by 0.3 for an early metal's d and 0.7 for a metal's p."}, "notes": ["Our DFT code projects the states on free atoms' orbitals, made orthogonal by Löwdin's method, and our own script averages over energy, so counts and shares are approximate.", "A shell's centre is the mean energy of the middle 80% of its filled states, over all its element's atoms, and its marks are the means around their 10% and 90% points. Its count includes its share of the bonds, so a formally empty shell has one too.", "Energies are from the valence-band top, and states are counted down to −12 eV, or −17 for W 5d, C 2p, P 3p and Cl 3p. A shell may have gaps between its marks, so its centre is a mean and needn't be a level. Weight in a distant band can pull a mark far out, and the centre too.", "The shares of the highest filled and the lowest empty state are means over any states that are degenerate with them. Those within 0.3 eV can differ, since a flatter band nearby can outweigh that state.", "The rest of the states lies in shells that aren't named, such as most elements' outer s, or in no orbital, as between the atoms. Most metals' empty p shells aren't projected on, so their neighbours' counts and shares take in part of that weight.", "These states are calculated without spin–orbit coupling, which would split W 5d.", "The remaining notes are on the crystal's structure and ground state.", "Without a U, the gap in r²SCAN+rVV10 of a compound with moments on an open d shell can be several times too narrow.", "With spin–orbit coupling a gap in r²SCAN+rVV10 is usually too narrow, so it needn't be nearer the real one than the gap without.", "The magnetic orders were compared without spin–orbit coupling, which is strong on W, and can change which is lowest.", "r²SCAN+rVV10 can choose the wrong magnetic order, or give one to a crystal that really has none."], "caution": "The crystal's structure or ground state is in some doubt; see the notes after the results.", "values": {"filled_shells": {"W 5d": {"electrons_per_atom": 5.1, "centre_eV": -1.85, "lower_mark_eV": -5.9, "upper_mark_eV": 0.0}, "C 2p": {"electrons_per_atom": 3.6, "centre_eV": null, "lower_mark_eV": null, "upper_mark_eV": -4.5}, "P 3p": {"electrons_per_atom": 2.9, "centre_eV": null, "lower_mark_eV": null, "upper_mark_eV": -2.5}, "H 1s": {"electrons_per_atom": 0.6, "centre_eV": -6.65, "lower_mark_eV": -8.6, "upper_mark_eV": -4.6}, "Cl 3p": {"electrons_per_atom": 5.5, "centre_eV": -3.65, "lower_mark_eV": -5.0, "upper_mark_eV": -2.6}}, "shares_within_0.3_eV_of_the_valence_band_top_percent": {"W 5d": 69, "Cl 3p": 11, "C 2p": 7, "P 3p": 4, "H 1s": 2, "the rest": 6}, "shares_within_0.3_eV_of_the_conduction_band_bottom_percent": {"W 5d": 66, "Cl 3p": 10, "P 3p": 7, "C 2p": 6, "H 1s": 2, "the rest": 9}, "shares_of_the_highest_filled_state_percent": {"W 5d": 69, "Cl 3p": 17, "C 2p": 5, "P 3p": 3, "H 1s": 1, "the rest": 4}, "shares_of_the_lowest_empty_state_percent": {"W 5d": 63, "Cl 3p": 9, "P 3p": 8, "C 2p": 7, "H 1s": 3, "the rest": 10}, "other_spins_edge_below_the_valence_band_top_eV": 0.12, "other_spins_edge_above_the_conduction_band_bottom_eV": 1.32, "top_and_bottom_have_opposite_spins": true}, "structure": {"cell": {"a": 9.37, "c": 11.925}, "sites": [["W", "2a", 0, 0, 0], ["C", "8i", 0.2295, 0.2295, 0.4159], ["C", "16j", 0.1287, 0.3371, 0.1193], ["P", "8i", 0.1833, 0.1833, 0.0345], ["H", "8i", 0.1508, 0.1508, 0.4436], ["H", "16j", 0.0547, 0.404, 0.0725], ["H", "16j", 0.0739, 0.2977, 0.1938], ["H", "16j", 0.0992, 0.2789, 0.6444], ["H", "16j", 0.1904, 0.3231, 0.8643], ["Cl", "4e", 0, 0, 0.2073]], "relaxed_in": "r²SCAN+rVV10", "starting_structure": "a calculated one from the Materials Project"}, "ground_state": {"method": "r²SCAN+rVV10", "program": "our DFT code", "energy_above_hull_meV_per_atom": 48, "magnetic_order": "ferromagnetic", "kind_of_order_is_decided_in_this_method": false}, "notes_on_the_results": {"notes": ["Part of C 2p lies far down, among the s bands, which pull its lower mark down to −8.8 eV, and can pull its centre too, which comes out at −6.45 eV, so neither is given as a value.", "Part of P 3p lies far down, among the s bands, which pull its lower mark down to −12.9 eV, and can pull its centre too, which comes out at −5.65 eV, so neither is given as a value.", "The remaining notes are on the crystal's structure and ground state.", "The magnetic order is undecided, since the lowest states are too close to rank with confidence. The spins lie 8.9 Å or more apart and hardly couple, so they would be paramagnetic at all but the lowest temperatures.", "The gap depends on the order: in r²SCAN+rVV10 and on the same k-points, another state, with opposed spins and no net moment, has a gap that is 0.09 eV wider."]}, "run_times": {"this_property": ["Our DFT code, r²SCAN+rVV10 single point with density of states (55 atoms, 4×4×4 k-mesh, 9×9×9 k-mesh for the density of states, spin-polarised): 2.6 min on 16 vCPUs (AMD EPYC)."]}}